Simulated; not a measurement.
{"formula": "PdGeS3", "space_group": "C2/m", "property": "point defect", "of": {"defect": "F on S's site", "site": ["S", "4i", 0.1289, 0, 0.9679]}, "method": {"name": "HSE06 supercell at one k-point, with the atoms held where r²SCAN+rVV10 left them after a search in PBEsol, and corrected for its size", "program": "VASP 6.6.1, with our DFT code for the band gap and the permittivities, and pydefect 0.10.1 for the correction", "known_error": "Twenty donors' levels were 0.13 eV from measured ones on average, but the eight deeper than 0.1 eV were 0.3 off and the worst 1.2."}, "notes": ["Only the nearest neighbours are listed, so longer bonds may be left out.", "The remaining notes are on the crystal's structure and ground state.", "The gap in r²SCAN+rVV10 is typically 20 to 30% too narrow, by our tests."], "caution": "Some of these results are doubtful; see the notes after them.", "values": {"host_band_gap_eV": 2.23, "stable_charges": [1, 0, -1], "transition_levels": [{"charges": "+1/0", "above_valence_band_eV": 1.49, "below_conduction_band_eV": 0.73}, {"charges": "0/-1", "above_valence_band_eV": 1.62, "below_conduction_band_eV": 0.61}]}, "structure": {"cell": {"a": 14.185, "b": 3.462, "c": 9.102, "beta": 106.76}, "sites": [["Pd", "4i", 0.1137, 0, 0.4724], ["Ge", "4i", 0.4145, 0, 0.1917], ["S", "4i", 0.1289, 0, 0.9679], ["S", "4i", 0.3227, 0, 0.3543], ["S", "4i", 0.4221, 0, 0.7073]], "relaxed_in": "r²SCAN+rVV10", "starting_structure": "a calculated one from the Materials Project"}, "ground_state": {"method": "r²SCAN+rVV10", "program": "our DFT code", "energy_above_hull_meV_per_atom": 0, "magnetic_order": "none"}, "notes_on_the_results": {"notes": ["Charges from +1 to −1 were calculated, in a supercell of 50 atoms whose images lie 9.9 Å apart. There, at one mean-value k-point, away from Γ, VASP relaxed ten defect structures with PBEsol, and then, with r²SCAN+rVV10, the best at each charge that the defect held. A relaxation stops, often at its first step in the second functional, once it is predicted to gain under 4 meV more in the first or 8 meV in the second, and that gain is counted. One that runs out of steps may have up to 50 meV left. The size correction (after Kumagai and Oba) uses a static permittivity of 5.9 to 11.2 by axis. Of three sites it is on the one that is lowest at a charge of +1, by 0.59 and 0.66 eV in PBEsol. Its other charges were started only there, and on another site its levels may differ.", "VASP then ran HSE06 on three of the defect's structures and on the perfect cell, with the atoms held. Those are the states that were stable in r²SCAN or might become so, and the hybrid hasn't tested any other charge. The valence-band top is the perfect cell's highest level, moved by r²SCAN's step from its k-point to the true top, and the gap of 2.2 eV is HSE06's by our DFT code.", "As the Fermi level rises through the gap, the defect's charge goes from +1 to 0, then −1. (+1/0) lies 1.49 eV above the valence-band top and 0.73 eV below the conduction-band bottom. (0/−1) lies 1.62 eV above the valence-band top and 0.61 eV below the conduction-band bottom.", "Counting from the valence-band top, the study from r²SCAN+rVV10's energies, in the same gap, has (+1/0) at 1.41 eV; (0/−1) at 1.52 eV.", "At a charge of +1, it has 2 Ge at 2.00 Å, where S had 2 Ge at 2.23 Å, and lies 0.8 Å off the site. At a charge of 0, with one unpaired electron and 43% of the atoms' spin on one Ge, it has 1 Ge at 1.81 Å, where S had 2 Ge at 2.23 Å (of which 1 Ge is now 2.47 Å away), and lies 0.6 Å off the site. At a charge of −1, it has 1 Ge at 1.82 Å, where S had 2 Ge at 2.23 Å (of which 1 Ge is now 2.85 Å away), and lies 0.8 Å off the site.", "The charge 0 is stable by only 0.07 eV, which is within this method's error, so it may not be stable at all."]}, "run_times": {"this_property": ["Our DFT code, r²SCAN single point, 2 runs (10 atoms): 12 s (60 k-points) and 22 s (225 k-points) on 4 vCPUs (AMD EPYC).", "Our DFT code, r²SCAN single point with band energies (10 atoms, 60 k-points, bands at 104 k-points): 7 s on 16 vCPUs (AMD EPYC).", "Our DFT code, r²SCAN single point with band energies, 3 runs (10 atoms): from 9 s (96 k-points, bands at 4 k-points) to 12 s (60 k-points, bands at 52 k-points) on 4 vCPUs (AMD EPYC), summing to 33 s.", "Our DFT code, HSE06 single point with band energies (10 atoms, 81 k-points, bands at 5 k-points): 1.8 min on 16 vCPUs (AMD EPYC).", "Our DFT code, r²SCAN DFPT Γ-point phonons, permittivity and Born charges with their ground state (10 atoms, 81 k-points, 192-point k-mesh for the density and further k-points of its own for the field's response): 65 s on 16 vCPUs (AMD EPYC).", "pydefect, finite-size charge corrections, 11 runs: 2 to 4 s each on 4 vCPUs, summing to 30 s.", "Its runs, timed or not, include those on the perfect crystal, and the semilocal search for the defect's structures."]}}